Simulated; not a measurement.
{"formula": "CuHg2BS4", "space_group": "I-4", "property": "point defect", "of": {"defect": "Be on B's site"}, "method": {"name": "HSE06 supercell at one k-point, with the atoms held where r²SCAN left them after a search in PBEsol, and corrected for its size", "program": "VASP 6.6.1, with our DFT code for the band gap and the permittivities, our DFT code for the step to the valence-band top, and pydefect 0.10.1 for the correction", "known_error": "Only two deep acceptors' levels were checked, which were 0.06 and 0.13 eV deeper than measured. Any check of this hybrid's levels against measurement, here or in the notes, used r²SCAN's step from the supercell's highest filled level to the valence-band top. None was repeated with the hybrid's own step, which is used here. That step is calculated in our DFT code, and is taken to be the same in VASP."}, "notes": ["Charges from +1 to −1 were calculated, in a supercell of 48 atoms whose images lie 10.1 Å apart. There, at one mean-value k-point, away from Γ, VASP relaxed nine defect structures with PBEsol, and then, with r²SCAN, the best at each charge that the defect held. A relaxation stops, often at its first step in the second functional, once it is predicted to gain under 4 meV more in the first or 8 meV in the second, and that gain is counted. One that runs out of steps may have up to 50 meV left. The size correction (after Kumagai and Oba) uses a static permittivity of 17.2 to 19.8 by axis, from our DFT code's perturbation theory with r²SCAN. That functional gives this crystal a direct gap of only 0.44 eV, so the permittivity is a rough one, from a coarse k-mesh that avoids the points of high symmetry.", "Only the nearest neighbours are listed, so longer bonds may be left out.", "The remaining notes are on the crystal's structure and ground state.", "r²SCAN puts Cu's and Ag's filled d levels too high, so such a compound's gap is typically 0.6 to 1.1 eV too narrow, and can close."], "caution": "Some of these results are doubtful; see the notes after them.", "values": {"host_band_gap_eV": 1.25, "stable_charges": [0, -1], "transition_levels": [{"charges": "0/-1", "above_valence_band_eV": null, "below_conduction_band_eV": null}]}, "structure": {"cell": {"a": 5.493, "c": 10.195}, "sites": [["Cu", "2a", 0, 0, 0], ["Hg", "2b", 0, 0, 0.5], ["Hg", "2c", 0, 0.5, 0.25], ["B", "2d", 0, 0.5, 0.75], ["S", "8g", 0.1786, 0.2794, 0.8638]], "relaxed_in": "r²SCAN", "starting_structure": "a calculated one from the Alexandria database"}, "ground_state": {"method": "r²SCAN", "program": "our DFT code", "energy_above_hull_meV_per_atom": 34, "magnetic_order": "none"}, "notes_on_the_results": {"notes": ["VASP then ran HSE06 on three of the defect's structures and on the perfect cell, with the atoms held. Those are the states that were stable in r²SCAN or might become so, and the hybrid hasn't tested any other charge. The valence-band top is the perfect cell's highest level, moved by HSE06's own step from its k-point to the true top, and the gap of 1.3 eV is HSE06's by our DFT code. These values leave out spin–orbit coupling, which hardly changes the ground state's gap. The step from the perfect cell's highest filled level to the valence-band top is 0.19 eV, by two HSE06 runs in our DFT code on r²SCAN's structures: the perfect supercell at its one k-point, and the crystal's own cell on a k-mesh. Having only one k-point shifts that level, usually downwards through the exact exchange, and counting the step from it cancels that error.", "A carrier is widely spread in the hybrid. In so small a cell its exchange with itself and the size correction then make its level too deep, so that isn't settled. In our tests such acceptors came out 0.15 to 0.35 eV deeper than measured.", "As the Fermi level rises through the gap, the defect's charge goes from 0 to −1. (0/−1) isn't settled, and came out 0.18 eV above the valence-band top and 1.08 eV below the conduction-band bottom. No positive state was found to be stable in the gap (though the crossing (+1/0) lies only 0.21 eV inside the valence band).", "At a charge of −1, it has 4 S at 2.09 Å, where B had 4 S at 1.94 Å. At a charge of 0, with one unpaired electron and 46% of the atoms' spin on four Cu and two S, it has 4 S at 2.09 Å, where B had 4 S at 1.94 Å.", "At a charge of 0 a carrier has a wide orbital, which in so small a cell gains up to 0.14 eV too much by exchange with itself, so it may be bound that much less."]}, "run_times": {"this_property": ["Our DFT code, HSE06 single point with band energies (8 atoms, 5×5×5 k-mesh, bands at 2 k-points): 1.9 min on 16 vCPUs (Intel Xeon).", "Our DFT code, r²SCAN single point with band energies (8 atoms, 128 k-points, bands at 4 k-points): 4 s on 4 vCPUs (AMD EPYC 9R45).", "Our DFT code, r²SCAN DFPT permittivity and Born charges with their ground state (8 atoms, 4×4×4 k-mesh): 3.5 min on 4 vCPUs (AMD EPYC 9R14).", "Our DFT code, r²SCAN DFPT Γ-point phonons with their ground state (8 atoms, 4×4×4 k-mesh): 15 min on 4 vCPUs (AMD EPYC 9R45).", "pydefect, finite-size charge corrections, 10 runs: 2 s each on 4 vCPUs (Intel Xeon), summing to 20 s.", "Our DFT code, HSE06 single point of the perfect supercell for the step to the valence-band top (48 atoms, 1 k-point): 22 s on 16 vCPUs (Intel Xeon).", "Our DFT code, HSE06 single point with band edges for the step to the valence-band top (8 atoms, 125 k-points): 21 s on 16 vCPUs (Intel Xeon).", "Its runs, timed or not, include those on the perfect crystal, and the semilocal search for the defect's structures."]}}